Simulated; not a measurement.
{"formula": "BiCoO(PO4)", "space_group": "P2_1/c", "property": "altermagnetism and spin splitting", "method": {"name": "r²SCAN+U (U = 2.3 eV on Co)", "program": "dft", "known_error": "Its classing of a given order agreed with a second analysis for all 137 antiferromagnets in our tests, so it is as sure as the calculated order and structure."}, "notes": ["The values leave out spin–orbit coupling.", "The remaining notes are on the crystal's structure and ground state.", "In our tests on oxides, the gap in r²SCAN with a U missed measured ones by 0.5 eV on average, and was about as often too wide as too narrow.", "With spin–orbit coupling a gap in r²SCAN+U is usually too narrow, so it needn't be nearer the real one than the gap without.", "r²SCAN+U can choose the wrong magnetic order, or give one to a crystal that really has none."], "caution": "The crystal's structure or ground state is in some doubt; see the notes after the results.", "structure": {"cell": {"a": 5.235, "b": 11.307, "c": 7.555, "beta": 113.29}, "sites": [["Bi", "4e", 0.075, 0.0992, 0.1902], ["Co", "4e", 0.4417, 0.0838, 0.817], ["P", "4e", 0.1892, 0.6513, 0.9765], ["O", "4e", 0.1287, 0.1723, 0.6114], ["O", "4e", 0.2388, 0.0222, 0.9843], ["O", "4e", 0.2706, 0.5821, 0.1666], ["O", "4e", 0.283, 0.5811, 0.8375], ["O", "4e", 0.3184, 0.7238, 0.5105]], "relaxed_in": "r²SCAN+U (U = 2.3 eV on Co)", "starting_structure": "a measured one from the Crystallography Open Database"}, "values": {"is_altermagnet": false, "largest_spin_moment_within_a_sphere_μB": 2.61, "best_other_order_less_best_altermagnet_meV_per_magnetic_atom": -1.7}, "ground_state": {"method": "r²SCAN+U", "program": "dft", "energy_above_hull_meV_per_atom": 0, "magnetic_order": "antiferromagnetic"}, "notes_on_the_results": {"notes": ["In the calculated order, spins are parallel out to 3.21 Å, and opposed in all of the Co–Co pairs at 5.23 Å and in none at 5.33 Å. The real crystal's pattern can be another.", "It isn't an altermagnet, since a translation takes one spin's atoms to the other's, which makes the two spins' bands the same at every k-point. Of the orders that were searched, the best altermagnet lies 1.7 meV per Co higher. That compares the best order of each sort on the structure and k-points of the search's rougher runs, and so leaves out what each gains by relaxing.", "The remaining notes are on the crystal's structure and ground state.", "The ground state's band edges weren't searched for again with spin–orbit coupling, so its gap with that may be too wide."]}}